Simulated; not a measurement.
{"film": "amorphous In–Ga–Zn oxide (In:Ga:Zn = 3:1:2)", "defect": "one N in place of an O", "method": "Plane-wave PAW DFT in our DFT code, at the one k-point (¼, ¼, ¼) and at the film's own fixed lattice. r²SCAN found the structures, with the middle of a smooth cutoff at 330 eV in the searches and then at 540 eV. HSE06, DD-PBE0 and HISS are single points at those structures, at 510 eV. DD-PBE0 has 1/ε∞ = 0.26 of exact exchange, by the film's calculated ε∞, and HISS is a double range-separated hybrid. An even number of electrons was relaxed without spin, and then tested for a lower magnetic state in r²SCAN, but not in the hybrids. \"HSE06, relaxed\" is no single point, but has each structure converged again in HSE06. At each charge DFT relaxed starting structures about the site. Where a first round of those gave a form of the wanted sort, with an even number of electrons, a learned potential proposed more. The lowest form of that sort was taken, which needn't be the lowest in the cell. Where hops were searched, it then settled, step by step, into any lower minimum that it reaches with its charge kept, either over less than 0.2 eV or, if that minimum is no hop away, by a way no higher than its lowest hop. The film wasn't annealed about it. At −1 it's the ion N³⁻ at the chosen O's site, or within 2.5 Å of it. At 0 that N has one hole, and at +1 it's bonded to a neighbouring O, wherever the two then lie. A lone N with two holes, or one that is bonded to several O, wasn't searched. A single hole counts as trapped if two atoms have at least 0.45 of its spin in r²SCAN, by Hirshfeld's moments. r²SCAN tends to spread a hole, and to distort the film too little about it. It may find none where a hybrid would, and the hybrids' single points may bind one too weakly. That, or a missed form, would make the correlation energy U too low. A formation energy has the Fermi level at the same method's conduction edge, counts N from ½N₂ and O from ½O₂ at rest, and has Kumagai and Oba's correction for a charge's images. A level (q/q′) is the Fermi level at which those charges' lowest forms tie. Unless they say otherwise, levels are counted from the same method's conduction edge in the perfect cell, with its atoms at rest, so a positive one is in the band. The valence edge is that cell's highest filled level, and a level under it means that the holes would rather be in the band. Two charges' forms may lie at different places, and what is calculated from both then includes the energy of that move. A site that has no such form, as one that traps nothing, has no value. Two sites that lead to one form count once. Each quantity is over the sites that have it in all the methods shown, if there are at least four, and a method that lacks over a fifth of its sites isn't shown. Any groups are by the metals about the defect's anion, or for a level or a filling about the O that was taken out.", "film's_making": "The film is modelled by 7 cubic, periodic and stoichiometric cells of 168 atoms, with no surface and no hydrogen of their own. A learned potential cooled each from a melt, at 10 K/ps from 1,900 to 700 K, at no pressure. 1 more of this film's cells was dropped for beginning to crystallise. r²SCAN relaxed the cells to zero pressure, though a cube keeps a shear stress of about 1 GPa, and aged them: it put a vacancy (neutral, and +2) or a proton at each O, or a hydride beside each metal atom, relaxed, undid that and relaxed again, and kept any form that was over 0.04 eV lower with no O–O or metal–metal bond. A wider search can still find lower ones. A sputtered or ALD film isn't made so, and its structure may differ.", "known_errors": {"levels": "At 30 sites of ten such defects in three compositions, r²SCAN's search was repeated with up to twice the starts and other random shakes. Of their 55 forms, 51 kept their energy within 0.05 eV. The other four differed by 0.3 to 0.5 eV (20 to 35% of r²SCAN's mean gap), two each way, so a search can miss a lower form. In cells four times as large, relaxed again in r²SCAN at the lower cutoff and with no new search, 55 formation energies moved by 0.13 eV, and 39 levels by 0.12 (root mean squares; both about 9% of that gap). Those of charged added O, of two holes and of two trapped electrons moved by up to 0.5. At the same structures, 16 r²SCAN levels differed in VASP by 0.04 eV, and 47 formation energies by 0.08 (root mean squares; 3 and 6% of that gap). From each method's conduction edge, 27 two-electron levels of added O, and of N, F or Cl in an O's place, lay on average 0.60 eV higher in r²SCAN than in the RPA with G₀W₀'s edge, and 0.42 higher in HSE06 (20 and 14% of G₀W₀'s gap). DD-PBE0's and HISS's differed from the RPA's by 2 and 4% of it (root mean squares)."}, "lab_check": {"levels": "No energy or level of this defect in an amorphous film was compared with a measurement, so those and their trends with composition are unchecked. In crystals, the enthalpies of making Zn₃N₂, GaN and InN from their metals' oxides and N₂, with O₂ given off, were compared with measured ones, at 298 K and with r²SCAN's harmonic modes. HSE06's were 8% too low (0.39 eV for each N; a root mean square), which misses our bar of 0.2 eV, DD-PBE0's 8%, r²SCAN's 6% and HISS's 3%. HSE06's changes between metals were off by 22% of the measured changes, within our bar of 50%. In crystalline ZnO, the (0/−1) level's depth under the conduction edge was compared with a measured optical threshold. HSE06's was 45% too shallow (0.95 eV), which misses our bar of 0.3 eV, r²SCAN's 72%, DD-PBE0's 30% and HISS's 27%, though a threshold can overstate a level's depth. There HSE06 puts most of the neutral form's hole on N, as is observed. The level's change between oxides is unchecked. HSE06's gap of amorphous InGaZnO₄ is 21% under measured ones, and DD-PBE0's and HISS's are 8 to 9% over."}, "density_g/cm³": 6.19, "sites": "14 in 7 cells, each an O that was chosen at random, apart from its cell's others", "of_which_are_in_a_lower_form_of_their_cell,_to_which_the_defect_led,_and_needn't_be_typical": 2, "mean_gap_eV": {"r²SCAN": 1.1, "HSE06": 2.18, "DD-PBE0": 2.97, "HISS": 3.09, "HSE06, relaxed": 2.23}, "sites_with_a_form_from_r²SCAN's_search,_by_charge": {"+1": 14, "0": 14, "−1": 14}, "sites_with_both_even_charges,_by_the_stablest_at_the_conduction_edge": {"r²SCAN": {"−1": 10, "0": 4}, "HSE06": {"−1": 13, "0": 1}, "DD-PBE0": {"−1": 13, "0": 1}, "HISS": {"−1": 13, "0": 1}, "HSE06, relaxed": {"−1": 12, "0": 1}}, "the level (+1/−1) from the conduction edge, in eV": {"sites": 13, "mean": {"r²SCAN": -0.4, "HSE06": -0.54, "DD-PBE0": -0.89, "HISS": -0.95, "HSE06, relaxed": -0.58}, "standard_deviation": {"r²SCAN": 0.23, "HSE06": 0.23, "DD-PBE0": 0.23, "HISS": 0.24, "HSE06, relaxed": 0.23}, "least": {"r²SCAN": -0.78, "HSE06": -0.91, "DD-PBE0": -1.25, "HISS": -1.3, "HSE06, relaxed": -0.95}, "most": {"r²SCAN": 0.1, "HSE06": -0.09, "DD-PBE0": -0.43, "HISS": -0.5, "HSE06, relaxed": -0.12}}, "the level (+1/0) from the conduction edge, in eV": {"sites": 13, "mean": {"r²SCAN": -0.51, "HSE06": -0.5, "DD-PBE0": -0.86, "HISS": -1.04, "HSE06, relaxed": -0.53}, "standard_deviation": {"r²SCAN": 0.44, "HSE06": 0.5, "DD-PBE0": 0.51, "HISS": 0.6, "HSE06, relaxed": 0.49}, "least": {"r²SCAN": -1.54, "HSE06": -1.64, "DD-PBE0": -2.01, "HISS": -2.28, "HSE06, relaxed": -1.67}, "most": {"r²SCAN": -0.06, "HSE06": 0.29, "DD-PBE0": -0.04, "HISS": 0.07, "HSE06, relaxed": 0.25}}, "the level (0/−1) from the conduction edge, in eV": {"sites": 13, "mean": {"r²SCAN": -0.28, "HSE06": -0.58, "DD-PBE0": -0.91, "HISS": -0.87, "HSE06, relaxed": -0.62}, "standard_deviation": {"r²SCAN": 0.45, "HSE06": 0.52, "DD-PBE0": 0.53, "HISS": 0.62, "HSE06, relaxed": 0.52}, "least": {"r²SCAN": -1.06, "HSE06": -1.41, "DD-PBE0": -1.75, "HISS": -1.75, "HSE06, relaxed": -1.43}, "most": {"r²SCAN": 0.53, "HSE06": 0.38, "DD-PBE0": 0.07, "HISS": 0.27, "HSE06, relaxed": 0.34}}, "the level (+1/−1) over the valence edge, in eV": {"sites": 13, "mean": {"r²SCAN": 0.7, "HSE06": 1.63, "DD-PBE0": 2.07, "HISS": 2.12, "HSE06, relaxed": 1.64}, "standard_deviation": {"r²SCAN": 0.26, "HSE06": 0.26, "DD-PBE0": 0.26, "HISS": 0.27, "HSE06, relaxed": 0.26}, "least": {"r²SCAN": 0.3, "HSE06": 1.25, "DD-PBE0": 1.69, "HISS": 1.78, "HSE06, relaxed": 1.27}, "most": {"r²SCAN": 1.31, "HSE06": 2.22, "DD-PBE0": 2.67, "HISS": 2.72, "HSE06, relaxed": 2.26}}, "the level (+1/0) over the valence edge, in eV": {"sites": 13, "mean": {"r²SCAN": 0.58, "HSE06": 1.67, "DD-PBE0": 2.1, "HISS": 2.03, "HSE06, relaxed": 1.69}, "standard_deviation": {"r²SCAN": 0.44, "HSE06": 0.49, "DD-PBE0": 0.5, "HISS": 0.59, "HSE06, relaxed": 0.48}, "least": {"r²SCAN": -0.4, "HSE06": 0.57, "DD-PBE0": 0.99, "HISS": 0.83, "HSE06, relaxed": 0.62}, "most": {"r²SCAN": 1.06, "HSE06": 2.45, "DD-PBE0": 2.9, "HISS": 3.13, "HSE06, relaxed": 2.45}}, "the level (0/−1) over the valence edge, in eV": {"sites": 13, "mean": {"r²SCAN": 0.81, "HSE06": 1.59, "DD-PBE0": 2.05, "HISS": 2.21, "HSE06, relaxed": 1.6}, "standard_deviation": {"r²SCAN": 0.47, "HSE06": 0.56, "DD-PBE0": 0.57, "HISS": 0.65, "HSE06, relaxed": 0.56}, "least": {"r²SCAN": 0.01, "HSE06": 0.74, "DD-PBE0": 1.19, "HISS": 1.25, "HSE06, relaxed": 0.79}, "most": {"r²SCAN": 1.75, "HSE06": 2.69, "DD-PBE0": 3.17, "HISS": 3.49, "HSE06, relaxed": 2.73}}, "the correlation energy U, which is the second electron's level less the first's, in eV": {"sites": 13, "mean": {"r²SCAN": 0.23, "HSE06": -0.08, "DD-PBE0": -0.06, "HISS": 0.18, "HSE06, relaxed": -0.1}, "standard_deviation": {"r²SCAN": 0.75, "HSE06": 0.92, "DD-PBE0": 0.94, "HISS": 1.12, "HSE06, relaxed": 0.9}, "least": {"r²SCAN": -0.65, "HSE06": -1.4, "DD-PBE0": -1.42, "HISS": -1.58, "HSE06, relaxed": -1.4}, "most": {"r²SCAN": 1.6, "HSE06": 1.51, "DD-PBE0": 1.55, "HISS": 1.97, "HSE06, relaxed": 1.47}}, "the formation energy at charge +1, in eV": {"sites": 13, "mean": {"r²SCAN": 5.12, "HSE06": 5.19, "DD-PBE0": 5.55, "HISS": 5.82, "HSE06, relaxed": 5.21}, "standard_deviation": {"r²SCAN": 0.45, "HSE06": 0.48, "DD-PBE0": 0.49, "HISS": 0.56, "HSE06, relaxed": 0.47}, "least": {"r²SCAN": 4.64, "HSE06": 4.39, "DD-PBE0": 4.74, "HISS": 4.75, "HSE06, relaxed": 4.46}, "most": {"r²SCAN": 6.24, "HSE06": 6.33, "DD-PBE0": 6.7, "HISS": 7.01, "HSE06, relaxed": 6.35}}, "the formation energy at charge 0, in eV": {"sites": 13, "mean": {"r²SCAN": 4.61, "HSE06": 4.69, "DD-PBE0": 4.69, "HISS": 4.78, "HSE06, relaxed": 4.69}, "standard_deviation": {"r²SCAN": 0.12, "HSE06": 0.13, "DD-PBE0": 0.13, "HISS": 0.15, "HSE06, relaxed": 0.12}, "least": {"r²SCAN": 4.46, "HSE06": 4.51, "DD-PBE0": 4.51, "HISS": 4.56, "HSE06, relaxed": 4.51}, "most": {"r²SCAN": 4.83, "HSE06": 4.9, "DD-PBE0": 4.92, "HISS": 5.05, "HSE06, relaxed": 4.89}}, "the formation energy at charge −1, in eV": {"sites": 13, "mean": {"r²SCAN": 4.33, "HSE06": 4.1, "DD-PBE0": 3.78, "HISS": 3.91, "HSE06, relaxed": 4.06}, "standard_deviation": {"r²SCAN": 0.43, "HSE06": 0.47, "DD-PBE0": 0.48, "HISS": 0.54, "HSE06, relaxed": 0.47}, "least": {"r²SCAN": 3.7, "HSE06": 3.44, "DD-PBE0": 3.11, "HISS": 3.13, "HSE06, relaxed": 3.4}, "most": {"r²SCAN": 5.09, "HSE06": 4.97, "DD-PBE0": 4.66, "HISS": 4.93, "HSE06, relaxed": 4.93}, "HSE06's_mean_by_the_metals": {"In2GaZn": "3.71 at 3 sites", "In3": "4.61 at 3 sites"}}, "the energy of filling the same site's vacancy from ½N₂, from charge 0 to −1, with electrons at the conduction edge, in eV": {"sites": 8, "mean": {"r²SCAN": 1.03, "HSE06": 1.06, "DD-PBE0": 0.7, "HISS": 0.49, "HSE06, relaxed": 1.01}, "standard_deviation": {"r²SCAN": 0.32, "HSE06": 0.35, "DD-PBE0": 0.36, "HISS": 0.41, "HSE06, relaxed": 0.35}, "least": {"r²SCAN": 0.43, "HSE06": 0.4, "DD-PBE0": 0.03, "HISS": -0.35, "HSE06, relaxed": 0.4}, "most": {"r²SCAN": 1.46, "HSE06": 1.53, "DD-PBE0": 1.18, "HISS": 1.02, "HSE06, relaxed": 1.49}, "note": "Those that have it needn't be typical."}, "the energy of filling the same site's vacancy from ½N₂, from charge +2 to −1, with electrons at the conduction edge, in eV": {"sites": 8, "mean": {"r²SCAN": 1.41, "HSE06": 1.09, "DD-PBE0": 0.07, "HISS": -0.07, "HSE06, relaxed": 0.98}, "standard_deviation": {"r²SCAN": 0.89, "HSE06": 0.97, "DD-PBE0": 0.99, "HISS": 1.11, "HSE06, relaxed": 0.98}, "least": {"r²SCAN": 0.04, "HSE06": -0.42, "DD-PBE0": -1.47, "HISS": -1.82, "HSE06, relaxed": -0.59}, "most": {"r²SCAN": 2.78, "HSE06": 2.56, "DD-PBE0": 1.56, "HISS": 1.64, "HSE06, relaxed": 2.45}, "note": "Those that have it needn't be typical."}}